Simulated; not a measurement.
{"formula": "NiCr3S6", "space_group": "R-3", "property": "phonon spectrum", "method": {"name": "harmonic phonons by finite displacements in r²SCAN", "program": "The DFT code for the forces and phonopy 4.13 for the interpolation, with our own scripts for the force constants and sums", "known_error": "In our tests on crystals that r²SCAN makes magnetic metals, the highest optical frequency at Γ, without any longitudinal shift, was typically 4% from the measured one and at worst 19% (12 crystals), but it gave a stable ferromagnet (hcp Co) a large imaginary mode in two programs."}, "notes": ["The force constants are from frozen waves at 4 distinct wavevectors, on a superlattice that is at least 11 Å across.", "The electrons are smeared by 0.15 eV, which weakens any anomaly that comes from the Fermi surface.", "The sums over the modes are given whether or not the crystal survives to each temperature, and leave out anharmonicity, thermal expansion, the electrons' part and the spins' part.", "The forces are those of its calculated ferrimagnetic order at 0 K.", "The k-points can move a metal's low modes far: in our tests a denser mesh raised one by half in one metal, and made a large imaginary one real in another.", "An instability that the Fermi surface causes between the calculated wavevectors could be missed, as could a weak one to a uniform strain.", "The Debye temperature is that of a Debye spectrum with the same mean frequency, and can lie far from the usual one, which rests on the sound waves.", "The dispersion's lines are in the reciprocal axes of the conventional cell, and run from Γ up to the wave that doubles the primitive cell. A point with * is interpolated, which is least sure for the lowest branches, and can make a real mode imaginary.", "Wavevectors q are in the reciprocal axes of the conventional cell.", "The remaining notes are on the crystal's structure and ground state.", "Without a U, r²SCAN can turn an insulating sulfide or selenide with moments into a metal, as r²SCAN did GaV₄S₈ in our tests, though most such metals had no gap in HSE06 either.", "r²SCAN can give a metal moments that are too large, or that the real one lacks, and can choose the wrong order."], "caution": "The crystal's structure or ground state is in some doubt; see the notes after the results.", "values": {"has_imaginary_modes": false, "highest_frequency_cm-1": 360, "optical_frequencies_at_gamma_cm-1": [133, 133, 139, 163, 164, 177, 177, 189, 189, 233, 233, 239, 239, 263, 276, 276, 295, 295, 296, 312, 312, 327, 327, 327, 335, 335, 345], "frequencies_at_zone_boundary_cm-1": {"q = (0, 0, 3/2)": [67, 67, 104, 115, 115, 129, 162, 166, 172, 172, 180, 180, 238, 238, 244, 244, 269, 281, 286, 286, 288, 304, 310, 310, 320, 324, 324, 334, 334, 360], "q = (1/2, 0, 1/2)": [87, 106, 107, 111, 129, 135, 140, 150, 152, 160, 166, 191, 219, 238, 240, 250, 268, 275, 280, 294, 295, 301, 305, 317, 321, 325, 331, 331, 335, 356], "q = (0, 1/2, 1)": [89, 104, 109, 111, 126, 135, 138, 144, 155, 166, 174, 193, 215, 235, 243, 253, 272, 276, 277, 284, 294, 307, 311, 312, 321, 321, 331, 334, 342, 347]}, "dispersion_cm-1": {"(ζ, 0, 0)": {"ζ = 0": [0, 0, 0, 133, 133, 139, 163, 164, 177, 177, 189, 189, 233, 233, 239, 239, 263, 276, 276, 295, 295, 296, 312, 312, 327, 327, 327, 335, 335, 345], "ζ = 3/4*": [73, 77, 101, 119, 126, 138, 142, 150, 167, 172, 182, 188, 221, 232, 247, 247, 267, 276, 281, 290, 294, 309, 312, 315, 320, 322, 324, 333, 334, 353], "ζ = 3/2": [89, 104, 109, 111, 126, 135, 138, 144, 155, 166, 174, 193, 215, 235, 243, 253, 272, 276, 277, 284, 294, 307, 311, 312, 321, 321, 331, 334, 342, 347]}, "(ζ, ζ, 0)": {"ζ = 0": [0, 0, 0, 133, 133, 139, 163, 164, 177, 177, 189, 189, 233, 233, 239, 239, 263, 276, 276, 295, 295, 296, 312, 312, 327, 327, 327, 335, 335, 345], "ζ = 1/3*": [100, 103, 110, 123, 125, 131, 135, 136, 154, 165, 179, 181, 230, 236, 240, 245, 265, 273, 288, 290, 295, 301, 303, 310, 317, 320, 327, 339, 341, 357], "ζ = 1/2": [89, 104, 109, 111, 126, 135, 138, 144, 155, 166, 174, 193, 215, 235, 243, 253, 272, 276, 277, 284, 294, 307, 311, 312, 321, 321, 331, 334, 342, 347]}, "(0, 0, ζ)": {"ζ = 0": [0, 0, 0, 133, 133, 139, 163, 164, 177, 177, 189, 189, 233, 233, 239, 239, 263, 276, 276, 295, 295, 296, 312, 312, 327, 327, 327, 335, 335, 345], "ζ = 3/4*": [44, 44, 69, 125, 125, 136, 162, 165, 174, 174, 186, 186, 235, 235, 242, 242, 265, 280, 280, 286, 292, 303, 313, 313, 323, 325, 325, 334, 334, 353], "ζ = 3/2": [67, 67, 104, 115, 115, 129, 162, 166, 172, 172, 180, 180, 238, 238, 244, 244, 269, 281, 286, 286, 288, 304, 310, 310, 320, 324, 324, 334, 334, 360]}}, "density_of_states": {"bin_width_cm-1": 20, "percent_of_modes": [0, 0, 1, 2, 4, 6, 9, 8, 6, 5, 1, 6, 6, 8, 9, 13, 13, 4]}, "mean_frequency_cm-1": 230, "mean_frequency_by_element_cm-1": {"Ni": 131, "Cr": 209, "S": 258}, "debye_temperature_of_the_mean_frequency_K": 442, "widest_gap_cm-1": 22, "branch_groups": [{"branches": 12, "range_cm-1": [0, 193], "kinetic_energy_percent": {"Cr": 43, "S": 34, "Ni": 24}}, {"branches": 4, "range_cm-1": [215, 253], "kinetic_energy_percent": {"S": 79, "Cr": 19}}, {"branches": 14, "range_cm-1": [263, 360], "kinetic_energy_percent": {"S": 77, "Cr": 22}}], "zero_point_energy_meV_per_atom": 42.8, "vibrational_free_energy_meV_per_atom": {"50 K": 43, "100 K": 41, "200 K": 28, "298 K": 6, "600 K": -104, "1000 K": -307}, "vibrational_entropy_J_per_K_mol_atoms": {"50 K": 1.5, "100 K": 6.5, "200 K": 17.5, "298 K": 25.9, "600 K": 42.3, "1000 K": 54.8}, "isochoric_heat_capacity_J_per_K_mol_atoms": {"50 K": 3.8, "100 K": 11.4, "200 K": 19.6, "298 K": 22.3, "600 K": 24.2, "1000 K": 24.7}, "isochoric_specific_heat_at_298_K_J_per_g_K": 0.548, "mean_on_site_force_constant_N_per_m": {"Ni": 66, "Cr": 155, "S": 136}, "rms_displacement_along_one_axis_at_298_K_Å": {"Ni": 0.099, "Cr": 0.081, "S": 0.083}, "rms_displacement_along_one_axis_at_0_K_Å": {"Ni": 0.049, "Cr": 0.044, "S": 0.049}, "rms_displacement_by_axis_at_298_K_Å": {"Ni": {"c": 0.096, "perpendicular to c": 0.1}, "Cr": {"c": 0.087, "perpendicular to c": 0.078}, "S": {"c": 0.089, "perpendicular to c": 0.079}}}, "structure": {"cell": {"a": 5.954, "c": 16.455}, "sites": [["Ni", "3a", 0, 0, 0], ["Cr", "3b", 0, 0, 0.5], ["Cr", "6c", 0, 0, 0.1757], ["S", "18f", 0.006, 0.3461, 0.7534]], "relaxed_in": "r²SCAN", "starting_structure": "a calculated one from the Alexandria database"}, "ground_state": {"method": "r²SCAN", "program": "dft", "energy_above_hull_meV_per_atom": 50, "magnetic_order": "ferrimagnetic"}, "notes_on_the_results": {"notes": ["The zone's boundary is listed only where a wave doubles the cell. The softest mode there has 50% of its kinetic energy on S and 50% on Cr, and moves the atoms mostly perpendicular to c. Cr moves furthest.", "The remaining notes are on the crystal's structure and ground state.", "The Ni ions lie on a symmetry axis and, by a rough count from the net moment, may have their d level partly filled, and no run started from a Jahn–Teller distortion that alternates from ion to ion. So r²SCAN could have missed a gap that needs such a distortion, or an order of the orbitals or charges."]}, "run_times": {"this_property": ["r²SCAN single point, 51 runs (spin-polarised): from 17 s (10 atoms, 8×8×8 k-mesh) to 2.7 min (20 atoms, 256 k-points) on 16 vCPUs, summing to 82 min.", "phonopy, phonon spectrum and thermal properties from given force constants (10 atoms): 2 s on 4 vCPUs (AMD EPYC).", "phonopy, phonon density of states from given force constants (10 atoms): 2 s on 4 vCPUs (AMD EPYC).", "phonopy, phonon dispersion from given force constants (10 atoms): 2 s on 4 vCPUs (AMD EPYC).", "Together these used 22 vCPU-hours."]}}